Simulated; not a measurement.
{"formula": "Lu2Ru2O7", "space_group": "Fd-3m", "property": "band gap and magnetic moments under pressure", "method": {"name": "r²SCAN, from cells of slightly less and more volume with the shape and atoms relaxed, at 0 K", "program": "dft", "known_error": "In our tests of r²SCAN on nine mostly stiff crystals without moments, the gap's dE/d ln V was on average 1.0 eV from the measured one and its dE/dP 7 meV per GPa, though a soft crystal's error per GPa can be many times that, and those tests say nothing of a magnet's slopes."}, "notes": ["The remaining notes are on the crystal's structure and ground state.", "r²SCAN can choose the wrong magnetic order, or give one to a crystal that really has none."], "caution": "Some of these results are doubtful; see the notes after them.", "structure": {"origin_choice": 2, "cell": {"a": 10.051}, "sites": [["Lu", "16c", 0, 0, 0], ["Ru", "16d", 0.5, 0.5, 0.5], ["O", "8a", 0.125, 0.125, 0.125], ["O", "48f", 0.4111, 0.125, 0.125]], "relaxed_in": "r²SCAN", "starting_structure": "a calculated one from the Materials Project"}, "values": {"gap_slope_with_pressure_meV_per_GPa": -4.0, "gap_slope_with_log_volume_eV": 0.86, "least_direct_gap_slope_with_log_volume_eV": 0.86, "log_moment_slope_with_log_volume": 0.35, "hydrostatic_bulk_modulus_GPa": 216}, "ground_state": {"method": "r²SCAN", "program": "dft", "energy_above_hull_meV_per_atom": 0, "band_gap_eV": 0.12, "magnetic_order": "antiferromagnetic", "kind_of_order_is_decided_in_this_method": false}, "notes_on_the_results": {"notes": ["With 1% less and more volume (steps of 0.01 in ln V), and the shape and atoms relaxed, in the same magnetic order, the pressure changes by +2.21 and −2.11 GPa, which is a bulk modulus of 216 GPa.", "The r²SCAN gap changes by −9 meV when squeezed and by +8 meV when stretched, so dE/d ln V is 0.86 eV and dE/dP is −4.0 meV per GPa.", "The least direct gap changes by −9 meV when squeezed and by +8 meV when stretched, so its dE/d ln V is 0.86 eV and its dE/dP is −4.0 meV per GPa.", "The integral of the spin density's size, which is 0.33 μB per atom, changes by −0.35% when squeezed and by +0.35% when stretched, so d ln m/d ln V is 0.35.", "A slope of under 1 eV in the volume is within the method's error, so even its sign is unsure.", "The remaining notes are on the crystal's structure and ground state.", "The magnetic order is undecided, since the states that were compared may fill their orbitals differently.", "In its magnetic order, a distortion shifts atoms by up to 0.02 Å, which is averaged out in the structure that is given.", "Without a U, the gap in r²SCAN of a compound with moments on an open d shell can be several times too narrow.", "The ground state leaves out spin–orbit coupling, which is strong on Ru, and can change or remove the moments, and with them the order and any gap."]}, "run_times": {"this_property": ["r²SCAN relaxation in a fixed cell, 5 runs (44 atoms, 72 k-points, spin-polarised): from 4.2 min to 13 min (both of those: 5 steps) on 16 vCPUs, summing to 36 min.", "r²SCAN single point with band energies, 3 runs (44 atoms, 72 k-points, bands at 48 k-points, spin-polarised): 2.4 to 2.7 min each on 16 vCPUs (AMD EPYC), summing to 7.6 min.", "Together these used 12 vCPU-hours."]}}